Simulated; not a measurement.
{"formula": "Na2TlMnCl6", "space_group": "R3", "property": "band gap", "method": {"name": "HSE06, without phonons or spin–orbit coupling, but for the values that name the coupling", "program": "dft", "known_error": "In our tests on 44 magnetic insulators of 3d metals, HSE06 missed the measured gap, mostly an edge of absorption, by 0.7 eV on average, and was usually too wide."}, "notes": ["Whether the gap is direct is judged in the zone of the magnetic cell, which is twice as large as the crystal's primitive cell and folds its bands.", "HSE06 can hold up moments and open a false gap in a compound that is really a metal, as many with one d electron or a mixed valence are.", "That is with the moments along c, and is only an estimate, since a magnet's band edges may be other states in the two methods.", "The remaining notes are on the crystal's structure and ground state.", "r²SCAN+U+rVV10 can choose the wrong magnetic order, or give one to a crystal that really has none."], "caution": "The crystal's structure or ground state is in some doubt; see the notes after the results.", "values": {"band_gap_eV": 1.07, "gap_type": "indirect", "least_direct_gap_eV": 1.31, "band_gap_with_spin_orbit_eV": 1.07, "sizes_of_the_largest_moments_within_atomic_spheres_μB": {"Mn": 4.42}}, "structure": {"cell": {"a": 6.809, "c": 37.653}, "sites": [["Na", "3a", 0, 0, 0], ["Na", "3a", 0, 0, 0.2431], ["Na", "3a", 0, 0, 0.493], ["Na", "3a", 0, 0, 0.7414], ["Tl", "3a", 0, 0, 0.1472], ["Tl", "3a", 0, 0, 0.645], ["Mn", "3a", 0, 0, 0.3975], ["Mn", "3a", 0, 0, 0.897], ["Cl", "9b", 0.0034, 0.292, 0.4359], ["Cl", "9b", 0.016, 0.6722, 0.5369], ["Cl", "9b", 0.041, 0.358, 0.6135], ["Cl", "9b", 0.0474, 0.7098, 0.3567]], "relaxed_in": "r²SCAN+U+rVV10 (U = 1.7 eV on Mn)", "starting_structure": "a calculated one from the Alexandria database"}, "ground_state": {"method": "r²SCAN+U+rVV10", "program": "dft", "energy_above_hull_meV_per_atom": 60, "band_gap_eV": 0.57, "band_gap_with_spin_orbit_eV": 0.57, "magnetic_order": "antiferromagnetic"}, "notes_on_the_results": {"notes": ["Spin–orbit coupling doesn't change the gap in r²SCAN+U+rVV10 on this structure, and so is taken not to change HSE06's.", "The remaining notes are on the crystal's structure and ground state.", "The crystal's relaxation began in space group P1 with 10 atoms in the primitive cell, and ended within 0.03 Å of the higher symmetry of space group R3.", "Against the structure on which the magnetic orders were first compared, the lowest one's relaxation strains the crystal by up to 2.3% and shifts atoms by up to 0.33 Å."]}, "run_times": {"this_property": ["HSE06 single point with band energies, 2 runs (40 atoms, 9 k-points, bands at 8 k-points, spin-polarised): 6.0 to 7.5 min each on 32 vCPUs (Intel Xeon).", "PBEsol+U single point, 2 runs (40 atoms, 9 k-points, spin-polarised): 18 to 21 s each on 16 vCPUs (Intel Xeon).", "PBEsol+U search for the lowest filling of the orbitals (40 atoms, 9 k-points, spin-polarised, light settings): 2.9 min on 16 vCPUs (Intel Xeon).", "Together these used 8.1 vCPU-hours."]}}